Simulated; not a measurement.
{"formula": "Ag4SbS4", "space_group": "Cmcm", "property": "orbital make-up of the electronic states", "method": {"name": "r²SCAN, with Löwdin's projections of the states", "program": "our DFT code", "known_error": "In our tests on 61 crystals, our DFT code and VASP agreed within 0.05 eV on a centre and 1 point on a share nine times in ten, but another choice of orbitals often changes a share by 10 to 60% of itself, and typically moves a centre by 0.1 eV, or by 0.3 for an early metal's d and 0.7 for a metal's p."}, "notes": ["Our DFT code projects the states on free atoms' orbitals, made orthogonal by Löwdin's method, and our own script averages over energy, so counts and shares are approximate.", "A shell's centre is the mean energy of the middle 80% of its filled states, over all its element's atoms, and its marks are the means around their 10% and 90% points. Its count includes its share of the bonds, so a formally empty shell has one too.", "Energies are from the Fermi level, and states are counted down to −12 eV, or −17 for Sb 5s, Sb 5p and S 3p. A shell may have gaps between its marks, so its centre is a mean and needn't be a level. Weight in a distant band can pull a mark far out, and the centre too.", "Densities of states are of both spins, and are converged to about 5%, except beside narrow peaks and in dips. Those at the Fermi level are averaged over about 0.1 eV, so beside a steep edge they take in its tail.", "The rest of the states lies in shells that aren't named, such as most elements' outer s, or in no orbital, as between the atoms. Most metals' empty p shells aren't projected on, so their neighbours' counts and shares take in part of that weight.", "These states are calculated without spin–orbit coupling, which would split Sb 5p."], "values": {"filled_shells": {"Ag 4d": {"electrons_per_atom": 9.8, "centre_eV": -3.73, "lower_mark_eV": -5.1, "upper_mark_eV": -2.0}, "Sb 5s": {"electrons_per_atom": 1.7, "centre_eV": -9.7, "lower_mark_eV": -14.5, "upper_mark_eV": -2.0}, "Sb 5p": {"electrons_per_atom": 2.4, "centre_eV": null, "lower_mark_eV": null, "upper_mark_eV": -1.8}, "S 3p": {"electrons_per_atom": 4.8, "centre_eV": -3.46, "lower_mark_eV": -5.9, "upper_mark_eV": -0.8}}, "states_at_the_fermi_level_per_eV_per_atom": 0.17, "mean_states_per_eV_per_atom_in_ranges_from_the_fermi_level": {"−1.5 to 0 eV": 0.57, "−0.3 to 0 eV": 0.24, "0 to 0.3 eV": 0.18, "0 to 1.5 eV": 0.084}, "shares_at_the_fermi_level_percent": {"S 3p": 57, "Sb 5s": 14, "Ag 4d": 12, "Sb 5p": 6, "the rest": 10}, "states_at_the_fermi_level_per_eV_per_atom_of_its_element": {"Ag 4d": 0.045, "Sb 5s": 0.22, "Sb 5p": 0.092, "S 3p": 0.22}}, "structure": {"cell": {"a": 10.202, "b": 9.11, "c": 8.923}, "sites": [["Ag", "8e", 0.1828, 0, 0], ["Ag", "8g", 0.1442, 0.2654, 0.25], ["Sb", "4c", 0, 0.6949, 0.25], ["S", "8f", 0, 0.2077, 0.0152], ["S", "8g", 0.1966, 0.5379, 0.25]], "relaxed_in": "r²SCAN", "starting_structure": "a calculated one from the Alexandria database"}, "ground_state": {"method": "r²SCAN", "program": "our DFT code", "energy_above_hull_meV_per_atom": 102, "magnetic_order": "none"}, "notes_on_the_results": {"notes": ["Part of Sb 5p lies far down, among the s bands, which pull its lower mark down to −13.4 eV, and can pull its centre too, which comes out at −5.60 eV, so neither is given as a value.", "Within 1.5 eV of the Fermi level the density of states, per eV and atom and averaged over about 0.1 eV, is highest (1.06) at −0.80 eV. Unaveraged, it is under 0.002, as in a gap or a very light band, from about +0.49 to +1.04 eV."]}, "run_times": {"this_property": ["Our DFT code, r²SCAN single point with density of states (18 atoms, 144 k-points, 800-point k-mesh for the density of states): 1.9 min on 16 vCPUs (Intel Xeon)."]}}